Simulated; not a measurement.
{"formula": "Li2Mn3GeO8", "space_group": "C2/m", "property": "band gap", "method": {"name": "HSE06, without phonons or spin–orbit coupling", "program": "dft", "known_error": "In our tests on 44 magnetic insulators of 3d metals, HSE06 missed the measured gap, mostly an edge of absorption, by 0.7 eV on average, and was usually too wide."}, "notes": ["The least direct gap is taken within one spin.", "Coordinates of k are in the reciprocal axes of the conventional cell.", "The remaining notes are on the crystal's structure and ground state.", "r²SCAN+U can choose the wrong magnetic order, or give one to a crystal that really has none."], "caution": "The crystal's structure or ground state is in some doubt; see the notes after the results.", "values": {"band_gap_eV": 2.13, "gap_type": "indirect", "valence_top_at": "zone-boundary point k = (0.5, 0.5, 0)", "conduction_bottom_at": "zone-boundary point k = (0.5, 0.5, −0.5)", "least_direct_gap_eV": 2.45, "least_direct_gap_at": "zone-boundary point k = (0.5, 0.5, −0.5)", "sizes_of_the_largest_moments_within_atomic_spheres_μB": {"Mn": 3.35}}, "structure": {"cell": {"a": 10.373, "b": 5.732, "c": 5.674, "beta": 122.9}, "sites": [["Li", "4i", 0.3637, 0, 0.615], ["Mn", "2a", 0, 0, 0], ["Mn", "4e", 0.25, 0.25, 0], ["Ge", "2c", 0, 0, 0.5], ["O", "4i", 0.222, 0, 0.1987], ["O", "4i", 0.223, 0, 0.7458], ["O", "8j", 0.0021, 0.2205, 0.2544]], "relaxed_in": "r²SCAN+U (U = 1.7 eV on Mn)", "starting_structure": "a guess, made by putting other elements into another crystal's structure, and relaxing or resizing it with learned potentials"}, "ground_state": {"method": "r²SCAN+U", "program": "dft", "energy_above_hull_meV_per_atom": 3, "band_gap_eV": 0.89, "magnetic_order": "ferrimagnetic", "kind_of_order_is_decided_in_this_method": false}, "notes_on_the_results": {"notes": ["Both edges belong to the majority spin.", "The remaining notes are on the crystal's structure and ground state.", "The magnetic order is undecided, since the lowest states are too close to rank with confidence.", "The gap depends on the order: in r²SCAN+U and on the same k-points, another state, with opposed spins and no net moment, has a gap that is 0.35 eV wider.", "In its magnetic order, a distortion strains the crystal by up to 0.4%, which is averaged out in the structure that is given."]}, "run_times": {"this_property": ["HSE06 single point with band energies (14 atoms, 48 k-points, bands at 6 k-points, spin-polarised): 28 s on 16 vCPUs (Intel Xeon)."]}}